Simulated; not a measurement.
{"formula": "Cu2Ga2SeS3", "space_group": "C2", "property": "dielectric response", "method": {"name": "r²SCAN perturbation theory, at 0 K", "program": "dft", "known_error": "In our tests against measurements, in r²SCAN, electronic permittivities over 5, in transition metals' compounds, were typically 16% too high (12 crystals), and static ones under 20 in those compounds were 13% off (10, mostly measured at room temperature)."}, "notes": ["In our tests on crystals that have gaps under 1.5 eV and no Pb or Bi, the electronic permittivity was up to 40% off.", "Our six compounds of Cu had electronic permittivities 15 to 38% too high.", "The indices and the reflectance, at normal incidence, hold well below the gap and above the vibrations, and the polarisability is by Clausius and Mossotti's relation. A single permittivity is a mean over directions, and the single index and the reflectance follow from the mean electronic permittivity. The principal indices are listed lowest first, and the birefringence is their spread.", "Tensors have x along a and y in the plane of a and b, and a Born tensor is that of the atom at its site's listed position, with a row for each direction of the field. An element's sites are numbered in the structure's order.", "The listed frequencies are harmonic, at Γ and transverse, with each degenerate set given once. Stability away from Γ wasn't calculated.", "The static permittivity is for a cell that keeps its shape, so it leaves out any part from a piezoelectric strain.", "The remaining notes are on the crystal's structure and ground state.", "r²SCAN puts Cu's and Ag's filled d levels too high, so such a compound's gap is typically 0.6 to 1.1 eV too narrow, and can close."], "caution": "Some of these results are doubtful; see the notes after them.", "structure": {"cell": {"a": 11.927, "b": 5.38, "c": 5.398, "beta": 116.68}, "sites": [["Cu", "4c", 0.1324, 0, 0.868], ["Ga", "4c", 0.1267, 0.4803, 0.3825], ["Se", "2a", 0, 0.7442, 0], ["S", "2b", 0, 0.2351, 0.5], ["S", "4c", 0.2498, 0.2353, 0.2522]], "relaxed_in": "r²SCAN", "starting_structure": "a calculated one from the Open Quantum Materials Database"}, "values": {"static_permittivity": 10.3, "electronic_permittivity": 7.87, "ionic_permittivity": 2.39, "refractive_index": 2.81, "principal_refractive_indices": [2.791, 2.808, 2.819], "birefringence": 0.028, "reflectance_below_the_gap": 0.225, "electronic_polarisability_Å3_per_formula_unit": 25.7, "static_permittivity_tensor": [[10.5, 0, 0.3], [0, 10.1, 0], [0.3, 0, 10.2]], "electronic_permittivity_tensor": [[7.8, 0, 0.04], [0, 7.89, 0], [0.04, 0, 7.93]], "born_charges_e": [{"site": "Cu", "mean": 0.71, "tensor": [[0.75, 0.17, -0.04], [0.04, 0.74, 0.11], [0, -0.15, 0.65]]}, {"site": "Ga", "mean": 2.74, "tensor": [[2.83, 0.08, 0.1], [-0.08, 2.67, 0.18], [0.08, -0.19, 2.72]]}, {"site": "Se", "mean": -1.53, "tensor": [[-1.09, 0, -0.3], [0, -1.3, 0], [-0.39, 0, -2.2]]}, {"site": "S1", "mean": -1.81, "tensor": [[-2.58, 0, 0.5], [0, -1.55, 0], [0.56, 0, -1.29]]}, {"site": "S2", "mean": -1.78, "tensor": [[-1.74, 0.68, -0.16], [0.74, -1.98, 0.34], [-0.17, 0.37, -1.62]]}], "infrared_active_frequencies_cm-1": [75, 82, 97, 103, 111, 118, 155, 168, 185, 192, 241, 241, 267, 268, 287, 312, 322, 337, 342, 345, 350], "permittivity_that_each_adds": [0.0, 0.0, 0.08, 0.0, 0.0, 0.0, 0.03, 0.0, 0.18, 0.0, 0.1, 0.45, 0.19, 0.14, 0.13, 0.14, 0.27, 0.26, 0.06, 0.01, 0.33], "other_optical_frequencies_cm-1": [], "highest_polar_longitudinal_frequency_cm-1": 377}, "ground_state": {"method": "r²SCAN", "program": "dft", "energy_above_hull_meV_per_atom": 5, "magnetic_order": "none"}, "notes_on_the_results": {"notes": ["The k-mesh may be coarse for the vibrations. It wasn't refined further, since a small error in their forces would change the static permittivity by under 4%.", "The least direct gap is only 1.07 eV in r²SCAN, whose gaps are usually too narrow, so the electronic permittivity and the figures that follow from it may be too large. In our tests r²SCAN's ε∞ was 7% above measurement in GaAs, but 29% in Cu₂O, whose band edge has d states.", "Of the 2.39 that the ions add to the mean permittivity, 0.45 comes from the vibration at 241 cm⁻¹ (kinetic energy 49% Se, 37% Ga and 11% S), 0.33 from that at 350 cm⁻¹ (82% S and 18% Ga) and 0.27 from that at 322 cm⁻¹ (70% S and 28% Ga). The lowest vibration that adds 0.1 or more is at 185 cm⁻¹ (67% Se and 28% Cu), and adds 0.18. The polar vibrations' mean frequency, weighted by what each adds and taken over inverse squares, is 268 cm⁻¹. That leaves out those under 155 cm⁻¹, which together add only 0.09.", "The lowest optical vibration's kinetic energy is 68% Cu, 11% Ga, 11% Se and 10% S, and the highest one's 82% S and 18% Ga."]}, "run_times": {"this_property": ["r²SCAN DFPT Γ-point phonons, permittivity and Born charges with their ground state (8 atoms, 128 k-points, 640-point k-mesh for the field's response in a reduced basis): 7.9 min on 16 vCPUs (AMD EPYC)."]}}